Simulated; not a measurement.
{"material": "amorphous SiO₂/largely crystalline HfO₂ with an oxide layer of 75% Be and 25% Tb", "family": "dipole layers between amorphous silica and largely crystalline hafnia", "design": {"dopant": "Be", "codopant": "Tb", "share": 25}, "added_cations_1e14_per_cm2": {"Be": 5.44, "Tb": 1.81}, "method": "Learned potentials made this structure. NEP89 quenched the two films, and PET-MAD relaxed them, and then, with every mass set to 25 u, melted the middle of the stack at 5000 K, held it at 3200 K for 4.5 ps, cooled it to 1400 K in 9 ps and then to 100 K, and relaxed it. r²SCAN in our DFT code at 500 eV (PAW, Γ point, dipole correction) then relaxed it for up to 12 steps, towards 0.12 eV/Å. Atoms tagged 0 stayed where the potentials put them, and those tagged 2 moved as one body. The undoped stacks' and crystalline oxides' values were calculated beforehand in our DFT code, with the same PAW files. A threshold shift is the vacuum step of a blank, which is the same stack with a layer of HfO₂, less this stack's. The learned potential is poor for open 4f shells, so it melted Y in place of Tb, and only the DFT relaxation tells the two apart. There Tb is trivalent, with its 4f electrons held in the core, so their levels are left out of the gap.", "check_against_measurements": "This method missed its check: for six elements, differences between mean shifts were 0.32 V off, where 0.25 was allowed and predicting no change gives 0.44. That supports a large change's direction, and not its size. The other quantities are unchecked. No measured shift was compared for Be. No measured shift was compared for Tb.", "limits": "There is no silicon channel, gate metal or fixed charge, and the layer was put at the interface by hand. The potentials have no explicit long-range electrostatics. PET-MAD's energies favour large dipoles more than r²SCAN's do, so it probably exaggerates differences between layers. The slab's free faces can set its gap. The melt's height is fixed by an assumed volume for each oxide, which the added thickness mostly repeats.", "note": "This is one small glass. Its step scatters from glass to glass by 0.6 to 1.2 V, depending on the layer, so only the mean of many is a prediction. A state's shares are as our DFT code divides it among the atoms, and another division would give other shares.", "caution": "Some of these results are doubtful; see the notes after them.", "zero_of_the_shifts": "The blank only adds HfO₂ to HfO₂, which should shift nothing, yet its vacuum step lies 0.26 ± 0.05 V from that of the stack with no layer, for an unknown cause. So the zero of these shifts is unsure by about that much, and those from the blank were mostly more negative than the measured ones. This layer's mean shift is negative from the blank and positive from the stack with no layer, so the calculation doesn't show which way it moves a threshold.", "threshold_shift_of_all_cells_V": {"mean": -0.131, "standard_error": 0.073, "cells": 128, "mean_from_the_stack_with_no_layer": 0.133}, "r2SCAN": {"vacuum_step_hafnia_less_silica_eV": -0.892, "slab_gap_eV": 4.24, "highest_filled_state_shares": {"Si": 0.0, "O": 0.95, "Hf": 0.04, "Be": 0.0, "Tb": 0.01}, "lowest_empty_state_shares": {"Si": 0.0, "O": 0.41, "Hf": 0.55, "Be": 0.0, "Tb": 0.03}, "threshold_shift_V": -1.083, "largest_force_left_eV_per_angstrom": 0.067, "dopants": {"Be": {"effective_coordination_number": 3.5, "oxygen_bond_angstrom": 1.605, "share_of_its_oxygens_on_Si": 0.5, "share_of_its_oxygens_on_Hf": 0.67}, "Tb": {"effective_coordination_number": 4.57, "oxygen_bond_angstrom": 2.227, "share_of_its_oxygens_on_Si": 0.2, "share_of_its_oxygens_on_Hf": 0.8}}, "Si_O_Si_bridges": 42, "oxygens_on_one_Si": 12, "O_O_bonds": 0}, "structure_from_the_learned_potentials": {"cell_angstrom": [10.5, 10.5, 28.0], "elements": "Si Si O O O Si O Si Si O O Si O O Si O O O O O O Si O O Si Si Si Si O O O Si O O O O Si O Si O O O O O Si O O O Si O O Si O Si O O Si O O O Si O Si O O O O O Si O Si O O O O Hf O Hf O Hf O O Hf O Hf Hf O O Hf O O O Hf O Hf O Hf O O O Hf O Hf O Hf Hf O Hf O O O O O O O O O O O O Hf O O O O Hf Hf O O Hf O O O Hf Hf Hf O Hf O O Hf O O O Be Be O Be O O Be O Be O O O Tb Be O Tb O", "tags": "01101100010001111011011010111101100111011111110010010011101000001100010021211111222212222112121221111122111221211121212122121212122221222111221111111111111111111", "positions_angstrom": [[5.265, 9.789, 6.226], [7.525, 5.777, 9.258], [1.322, 5.466, 13.392], [4.364, 3.748, 6.631], [8.537, 5.206, 10.372], [1.044, 4.092, 12.527], [2.082, 4.79, 7.282], [4.171, 7.804, 8.24], [0.012, 1.104, 6.953], [1.491, 0.779, 12.03], [4.382, 6.175, 7.959], [0.307, 8.926, 5.962], [2.952, 1.602, 7.436], [7.647, 0.507, 11.45], [9.687, 8.299, 11.432], [8.239, 2.514, 12.973], [6.463, 6.003, 12.825], [5.263, 8.869, 7.604], [9.192, 2.608, 10.445], [9.881, 9.726, 12.26], [6.665, 4.502, 8.752], [4.051, 8.25, 11.413], [1.771, 2.923, 9.18], [0.81, 10.486, 6.065], [8.674, 10.245, 15.19], [8.231, 9.89, 6.199], [1.687, 7.018, 12.934], [6.786, 7.159, 11.754], [2.42, 3.473, 12.064], [9.616, 1.037, 14.862], [0.596, 0.721, 8.452], [5.58, 5.215, 13.936], [7.672, 10.168, 13.901], [3.448, 6.298, 5.591], [4.139, 8.991, 5.3], [8.245, 7.792, 12.051], [2.95, 0.636, 11.482], [6.669, 2.833, 10.859], [2.056, 1.378, 8.77], [3.084, 7.127, 12.07], [9.458, 8.258, 9.809], [1.868, 7.768, 14.308], [6.613, 6.763, 10.177], [1.376, 10.373, 14.469], [9.708, 4.118, 10.184], [4.501, 3.981, 10.504], [1.498, 8.148, 5.171], [10.365, 4.466, 8.758], [7.982, 2.092, 11.463], [6.758, 9.815, 5.54], [2.825, 8.132, 7.381], [5.804, 3.444, 9.664], [8.307, 6.558, 8.051], [2.994, 7.885, 5.774], [3.985, 8.093, 9.811], [2.94, 0.612, 9.862], [4.003, 3.365, 11.928], [8.932, 0.849, 6.59], [0.491, 7.462, 11.908], [9.318, 9.075, 5.273], [3.603, 5.219, 6.851], [0.397, 2.699, 6.843], [4.455, 2.186, 7.238], [5.073, 0.924, 6.401], [4.65, 4.131, 13.168], [0.287, 4.583, 11.247], [5.297, 2.321, 8.637], [10.45, 8.149, 7.38], [1.056, 3.74, 7.952], [3.667, 9.743, 11.956], [9.045, 8.014, 8.21], [8.076, 9.159, 7.632], [2.114, 5.673, 22.769], [5.624, 10.13, 18.965], [9.11, 5.673, 22.766], [8.969, 7.465, 16.294], [8.849, 6.999, 18.281], [0.361, 4.368, 15.319], [9.228, 5.75, 15.317], [7.55, 0.291, 18.541], [9.103, 2.863, 22.825], [2.108, 0.422, 22.775], [0.361, 1.714, 22.403], [0.365, 0.461, 20.82], [8.851, 3.265, 17.686], [9.116, 9.552, 21.306], [9.114, 0.424, 22.777], [0.36, 3.187, 21.017], [3.862, 6.962, 22.402], [8.91, 3.325, 15.562], [4.634, 6.154, 14.903], [5.611, 8.112, 22.829], [7.214, 5.934, 18.71], [5.607, 0.422, 22.762], [1.665, 8.907, 15.934], [7.369, 0.455, 20.819], [2.112, 4.3, 21.298], [8.953, 4.547, 19.233], [4.103, 1.915, 17.413], [3.435, 6.773, 17.021], [5.699, 2.938, 16.458], [7.019, 2.096, 17.715], [9.107, 4.298, 21.3], [7.348, 5.709, 20.819], [4.104, 5.677, 18.662], [3.679, 0.223, 18.493], [0.543, 7.5, 16.935], [5.605, 4.302, 21.302], [2.114, 2.865, 22.826], [2.278, 4.666, 18.977], [2.112, 8.115, 22.828], [5.511, 1.732, 15.002], [0.626, 10.441, 16.805], [4.255, 4.377, 16.981], [7.366, 8.433, 21.017], [1.931, 1.669, 18.651], [5.607, 5.67, 22.78], [9.142, 9.673, 19.196], [3.85, 0.453, 20.814], [0.174, 4.204, 17.374], [5.612, 9.544, 21.298], [5.604, 2.863, 22.826], [2.06, 9.628, 19.217], [3.863, 8.429, 21.009], [7.925, 10.179, 16.635], [3.857, 1.713, 22.395], [2.397, 3.168, 17.357], [3.859, 3.177, 21.001], [5.57, 7.086, 18.491], [7.361, 6.962, 22.404], [0.365, 8.433, 21.007], [0.366, 5.71, 20.815], [7.354, 3.183, 21.007], [0.396, 0.296, 18.734], [0.364, 6.966, 22.397], [2.113, 9.551, 21.3], [3.866, 5.706, 20.818], [5.047, 7.886, 16.243], [4.142, 1.698, 12.018], [2.186, 4.792, 15.833], [7.357, 1.716, 22.398], [9.117, 8.113, 22.829], [5.658, 4.54, 19.227], [9.322, 1.604, 18.612], [3.522, 5.55, 15.976], [0.68, 0.944, 15.476], [9.597, 8.91, 15.107], [8.406, 10.263, 12.527], [6.985, 7.404, 16.258], [1.234, 2.398, 15.898], [0.756, 10.431, 13.049], [5.597, 8.258, 11.937], [9.169, 2.445, 14.181], [0.165, 3.259, 13.591], [6.548, 4.364, 14.895], [4.997, 9.065, 14.749], [0.334, 6.018, 18.605], [7.962, 4.681, 15.539], [7.387, 4.651, 17.131], [5.536, 0.186, 13.574], [3.456, 9.444, 16.927]]}, "structure_after_r2SCAN": {"cell_angstrom": [10.5, 10.5, 28.0], "elements": "Si Si O O O Si O Si Si O O Si O O Si O O O O O O Si O O Si Si Si Si O O O Si O O O O Si O Si O O O O O Si O O O Si O O Si O Si O O Si O O O Si O Si O O O O O Si O Si O O O O Hf O Hf O Hf O O Hf O Hf Hf O O Hf O O O Hf O Hf O Hf O O O Hf O Hf O Hf Hf O Hf O O O O O O O O O O O O Hf O O O O Hf Hf O O Hf O O O Hf Hf Hf O Hf O O Hf O O O Be Be O Be O O Be O Be O O O Tb Be O Tb O", "tags": "01101100010001111011011010111101100111011111110010010011101000001100010021211111222212222112121221111122111221211121212122121212122221222111221111111111111111111", "positions_angstrom": [[5.265, 9.789, 6.226], [7.528, 5.776, 9.251], [1.379, 5.459, 13.331], [4.364, 3.748, 6.631], [8.53, 5.196, 10.368], [1.1, 4.087, 12.465], [2.082, 4.79, 7.282], [4.171, 7.804, 8.24], [0.012, 1.104, 6.953], [1.525, 0.843, 12.004], [4.382, 6.175, 7.959], [0.307, 8.926, 5.962], [2.952, 1.602, 7.436], [7.668, 0.495, 11.42], [9.736, 8.312, 11.406], [8.336, 2.494, 12.925], [6.526, 5.997, 12.732], [5.263, 8.869, 7.604], [9.197, 2.592, 10.382], [9.948, 9.75, 12.197], [6.665, 4.502, 8.752], [4.082, 8.264, 11.401], [1.775, 2.923, 9.174], [0.81, 10.486, 6.065], [8.834, 10.249, 15.108], [8.231, 9.89, 6.199], [1.74, 7.012, 12.886], [6.824, 7.195, 11.709], [2.49, 3.523, 11.991], [9.799, 1.018, 14.736], [0.596, 0.721, 8.452], [5.702, 5.202, 13.876], [7.78, 10.181, 13.863], [3.448, 6.298, 5.591], [4.139, 8.991, 5.3], [8.283, 7.826, 12.014], [2.982, 0.652, 11.465], [6.69, 2.818, 10.855], [2.056, 1.378, 8.77], [3.136, 7.11, 12.028], [9.489, 8.266, 9.788], [1.939, 7.757, 14.254], [6.64, 6.805, 10.134], [1.554, 10.371, 14.394], [9.7, 4.11, 10.17], [4.549, 4.009, 10.49], [1.498, 8.148, 5.171], [10.365, 4.466, 8.758], [8.017, 2.076, 11.428], [6.758, 9.815, 5.54], [2.825, 8.132, 7.381], [5.83, 3.435, 9.659], [8.307, 6.558, 8.051], [2.994, 7.885, 5.774], [3.994, 8.118, 9.799], [2.96, 0.618, 9.847], [4.067, 3.373, 11.907], [8.932, 0.849, 6.59], [0.534, 7.462, 11.872], [9.318, 9.075, 5.273], [3.603, 5.219, 6.851], [0.397, 2.699, 6.843], [4.455, 2.186, 7.238], [5.073, 0.924, 6.401], [4.749, 4.095, 13.154], [0.286, 4.569, 11.223], [5.297, 2.321, 8.637], [10.45, 8.149, 7.38], [1.056, 3.74, 7.952], [3.664, 9.745, 11.936], [9.045, 8.014, 8.21], [8.076, 9.159, 7.632], [2.312, 5.705, 22.686], [5.815, 10.149, 18.899], [9.307, 5.705, 22.683], [9.131, 7.455, 16.158], [8.991, 7.006, 18.136], [0.528, 4.338, 15.252], [9.392, 5.714, 15.237], [7.741, 0.309, 18.477], [9.301, 2.896, 22.742], [2.306, 0.455, 22.692], [0.558, 1.747, 22.32], [0.562, 0.493, 20.737], [9.028, 3.264, 17.62], [9.314, 9.584, 21.223], [9.312, 0.456, 22.694], [0.558, 3.219, 20.934], [4.06, 6.995, 22.319], [9.056, 3.29, 15.502], [4.768, 6.156, 14.828], [5.809, 8.145, 22.746], [7.408, 5.922, 18.646], [5.805, 0.454, 22.679], [1.857, 8.925, 15.871], [7.567, 0.488, 20.736], [2.31, 4.332, 21.215], [9.148, 4.579, 19.145], [4.292, 1.952, 17.359], [3.576, 6.805, 16.946], [5.882, 2.964, 16.419], [7.201, 2.111, 17.668], [9.305, 4.33, 21.217], [7.545, 5.741, 20.736], [4.288, 5.71, 18.572], [3.877, 0.248, 18.42], [0.694, 7.552, 16.849], [5.802, 4.335, 21.219], [2.312, 2.897, 22.743], [2.472, 4.682, 18.9], [2.31, 8.147, 22.744], [5.7, 1.745, 14.977], [0.799, 10.451, 16.721], [4.427, 4.416, 16.894], [7.564, 8.465, 20.934], [2.103, 1.691, 18.562], [5.805, 5.703, 22.697], [9.338, 9.685, 19.114], [4.047, 0.486, 20.731], [0.356, 4.183, 17.303], [5.81, 9.576, 21.215], [5.802, 2.895, 22.743], [2.249, 9.652, 19.137], [4.06, 8.462, 20.926], [8.131, 10.224, 16.57], [4.054, 1.746, 22.312], [2.572, 3.183, 17.284], [4.056, 3.209, 20.918], [5.79, 7.078, 18.316], [7.559, 6.994, 22.32], [0.562, 8.465, 20.924], [0.564, 5.742, 20.732], [7.552, 3.215, 20.924], [0.581, 0.304, 18.652], [0.562, 6.999, 22.314], [2.311, 9.583, 21.217], [4.064, 5.738, 20.735], [5.21, 7.889, 16.125], [4.187, 1.706, 11.988], [2.334, 4.82, 15.766], [7.555, 1.749, 22.315], [9.314, 8.145, 22.746], [5.834, 4.557, 19.14], [9.51, 1.624, 18.563], [3.673, 5.567, 15.924], [0.864, 0.944, 15.397], [9.744, 8.915, 14.982], [8.476, 10.272, 12.48], [7.154, 7.491, 16.016], [1.418, 2.394, 15.81], [0.819, 10.474, 13.03], [5.632, 8.286, 11.904], [9.316, 2.435, 14.104], [0.273, 3.222, 13.531], [6.71, 4.379, 14.813], [5.047, 9.081, 14.648], [0.51, 6.036, 18.504], [8.132, 4.656, 15.47], [7.56, 4.653, 17.047], [5.648, 0.224, 13.51], [3.654, 9.469, 16.873]]}, "notes_on_the_results": {"known_limit": "Where our DFT code holds a lanthanide's 4f shell in the core, it uses pslibrary's PAW files with an added f projector. That projector was set by agreement with VASP, so a repeat in VASP isn't wholly independent. "}, "run_times": ["melt and quench of 2 cells with the learned potential PET-MAD, 64 runs (161 atoms): 2,638 to 6,477 s each on 4 vCPUs (AMD EPYC, Intel Xeon).", "r²SCAN relaxation in our DFT code, 128 runs (161 atoms): 132 to 972 s each on 16 vCPUs (AMD EPYC, Intel Xeon).", "HSE06 single point in our DFT code, 4 runs (161 atoms): 801 to 875 s each on 16 vCPUs (AMD EPYC, Intel Xeon)."]}